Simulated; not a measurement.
{"formula": "RbAuBrCl2", "space_group": "C2/m", "property": "electric field gradients and quadrupole couplings", "method": {"name": "r²SCAN+rVV10", "program": "our DFT code", "known_error": "These runs use's own PAW data, which differ from the ground state's."}, "notes": ["The gradients are for atoms at rest. Vzz is the tensor's principal value of largest size. A coupling is the size of eQVzz/h, for the isotope's tabulated quadrupole moment Q (Stone, IAEA, INDC(NDS)-0833, 2021). A site's number counts its element's sites in the structure's order.", "Spin–orbit coupling is left out, which can move the gradients at and beside Au. In our tests it moved some heavy elements' by next to nothing, and Bi's in Bi₂Se₃ by over half."], "caution": "The crystal's structure or ground state is in some doubt; see the notes after the results.", "structure": {"cell": {"a": 12.318, "b": 7.006, "c": 7.819, "beta": 117.89}, "sites": [["Rb", "4i", 0.2274, 0, 0.7112], ["Au", "2a", 0, 0, 0], ["Au", "2d", 0, 0.5, 0.5], ["Br", "4i", 0.223, 0, 0.1486], ["Cl", "8j", 0.0335, 0.2647, 0.3179]], "relaxed_in": "r²SCAN+rVV10", "starting_structure": "a calculated one, made by putting other elements into a structure from the Materials Project or the Crystallography Open Database and relaxing it with the learned potential PET-OMat"}, "values": {"sites": {"Rb": {"Vzz_1e21_V_per_m2": 0.56, "asymmetry": 0.1, "isotope": "87Rb", "quadrupole_coupling_size_MHz": 1.82, "highest_NQR_line_MHz": 0.911}, "Au1": {"Vzz_1e21_V_per_m2": -33.3, "asymmetry": 0.1, "Vzz_axis": "towards a neighbouring Br", "isotope": "197Au", "quadrupole_coupling_size_MHz": 440, "highest_NQR_line_MHz": 221}, "Au2": {"Vzz_1e21_V_per_m2": 2.28, "asymmetry": 0.52, "Vzz_axis": "at 72° to its shortest bond (to Cl)", "isotope": "197Au", "quadrupole_coupling_size_MHz": 30.1, "highest_NQR_line_MHz": 15.7}, "Br": {"Vzz_1e21_V_per_m2": 37.5, "asymmetry": 0.02, "isotope": "79Br", "quadrupole_coupling_size_MHz": 280, "highest_NQR_line_MHz": 140}, "Cl": {"Vzz_1e21_V_per_m2": 26.6, "asymmetry": 0.09, "isotope": "35Cl", "quadrupole_coupling_size_MHz": 52.5, "highest_NQR_line_MHz": 26.3}}}, "ground_state": {"method": "r²SCAN+rVV10", "program": "our DFT code", "energy_above_hull_meV_per_atom": 10, "magnetic_order": "none"}, "repeats": [{"of": "a calculation of field gradients", "report": ["Electric field gradients at Au, by VASP in r²SCAN+rVV10, for the crystal at rest. Vzz is the tensor's principal value of largest size, in 10²¹ V/m², and η its asymmetry. C_Q is the size of eQVzz/h, for ¹⁹⁷Au, which has spin 3/2 and Q = +547 mb. Every atom is held where it was in our DFT code's calculation of the field gradients.", "Au1: Vzz = −44.5 towards a neighbouring Br and η = 0.04, so ¹⁹⁷Au has C_Q = 589 MHz and its NQR line at 294 MHz.", "Au2: Vzz = +19.1 at 88° to its shortest bond (to Cl) and η = 0.03, so ¹⁹⁷Au has C_Q = 253 MHz and its NQR line at 126 MHz.", "Of these sites Au1 counts, since its gradient is the largest.", "Vzz at other sites: Rb +0.60, Br +37.2, Cl +26.0.", "Spin–orbit coupling is left out, which can move the gradients at and beside Au.", "The number of sites follows from the structure, which the repeat holds, so it isn't checked.", "In our repeats of about 150 crystals, VASP's gradients of over 10²¹ V/m² at Os to Hg differed in size from those of our DFT code by a median 19%, and were the larger four times in five."]}], "notes_on_the_results": {"notes": ["By Löwdin's projections in our DFT code, Au1's d orbitals hold 9.65 electrons, and dxy + dx²−y² − (dxz + dyz)/2 − dz² is +0.21, with z along the axis of Vzz; Au2's d orbitals hold 9.32 electrons, and dxy + dx²−y² − (dxz + dyz)/2 − dz² is −0.37, with z along the axis of Vzz. These counts move charge from anions to cations, so they compare only between sites with like neighbours, and to about 0.03 electron. A positive imbalance makes Vzz more positive, but uneven p orbitals, which aren't counted, often outweigh it.", "The gradient at Au1 and Au2 is less sure than the known error says. Those of linear gold(I) were 11 to 38% too small, and those of square-planar gold(III) up to 1.9 mm/s off, most of all where the measured one is near zero.", "The remaining notes are on the crystal's structure and ground state.", "In our tests on compounds of Rh, Ir, Pd, Pt or Au with oxygen or a halogen, so narrow a gap in r²SCAN+rVV10 was typically 45 to 65% narrower than HSE06's, which may itself be too wide."]}, "run_times": {"this_property": ["Our DFT code, r²SCAN+rVV10 single point with electric field gradients (10 atoms, 135 k-points): 18 s on 4 vCPUs (Intel Xeon).", "Our DFT code, r²SCAN+rVV10 single point (10 atoms, 135 k-points): 14 s on 16 vCPUs (Intel Xeon).", "Together these used 4.9 vCPU-minutes."]}}